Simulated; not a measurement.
{"formula": "Y2FeSn6", "space_group": "Cmmm", "property": "electric field gradients and quadrupole couplings", "method": {"name": "r²SCAN", "program": "dft", "known_error": "In our tests on 74 crystals, none a known magnet or with a U, 83 quadrupole couplings lay typically 10% from the measured ones, but small ones can be far off, and in four salts with nearly degenerate d orbitals Fe's Mössbauer splittings were mostly 1.6 to 3 times too large."}, "notes": ["The gradients are for atoms at rest. Vzz is the tensor's principal value of largest size. A site's number counts its element's sites in the structure's order.", "Spin–orbit coupling is left out, which can move the gradients at and beside Sn. In our tests it moved some heavy elements' by next to nothing, and Bi's in Bi₂Se₃ by over half.", "The gradients are those of the magnetic state, whose order, uneven filling of the orbitals or slight distortion can give a site a gradient or an asymmetry that the structure's symmetry forbids. Where it makes a site's atoms differ, the largest is given.", "The remaining notes are on the crystal's structure and ground state.", "r²SCAN puts the magnetic metals Cr, Fe and Co too low in energy beside many of their compounds, so one that has been made can seem unstable, most of all where that element is among its competing phases. r²SCAN puts grey tin, the reference for Sn, about 0.1 eV per atom too far below white tin, the metal (against the real difference in Mehl et al., arXiv:2010.07168). So a metal's formation energy can be about 0.1 eV too high for each Sn atom, as our fit to measured intermetallics also finds, with a wide scatter. That changes its energy above the hull only where elemental Sn is a competing phase.", "r²SCAN can give a metal moments that are too large, or that the real one lacks, and can choose the wrong order."], "caution": "Some of these results are doubtful; see the notes after them.", "values": {"sites": {"Y": {"Vzz_1e21_V_per_m2": -0.76, "asymmetry": 0.76}, "Fe": {"Vzz_1e21_V_per_m2": -1.67, "asymmetry": 0.38, "Vzz_axis": "along b"}, "Sn1": {"Vzz_1e21_V_per_m2": 8.36, "asymmetry": 0.97}, "Sn2": {"Vzz_1e21_V_per_m2": 9.4, "asymmetry": 0.84}, "Sn3": {"Vzz_1e21_V_per_m2": -15.9, "asymmetry": 0.84}}}, "structure": {"cell": {"a": 4.352, "b": 23.124, "c": 4.439}, "sites": [["Y", "4i", 0, 0.1768, 0], ["Fe", "2c", 0.5, 0, 0.5], ["Sn", "4i", 0, 0.4303, 0], ["Sn", "4j", 0, 0.0709, 0.5], ["Sn", "4j", 0, 0.2929, 0.5]], "relaxed_in": "r²SCAN", "starting_structure": "a calculated one from the Open Quantum Materials Database"}, "ground_state": {"method": "r²SCAN", "program": "dft", "energy_above_hull_meV_per_atom": 47, "magnetic_order": "antiferromagnetic"}, "notes_on_the_results": {"notes": ["At Fe, a coarser mesh of k-points changes the gradient by 7%.", "By Löwdin's projections, Fe's d orbitals hold 6.78 electrons, and dxy + dx²−y² − (dxz + dyz)/2 − dz² is −0.05, with z along the axis of Vzz. These counts move charge from anions to cations, so they compare only between sites with like neighbours, and to about 0.03 electron. A positive imbalance makes Vzz more positive, but uneven p orbitals, which aren't counted, often outweigh it.", "At Y, Sn1, Sn2 and Sn3, a coarser mesh of k-points may change the gradient by up to a quarter, or by 0.04 × 10²¹ V/m² where it is small.", "Where the asymmetry is near 1, Vzz's sign and axis say little."]}, "run_times": {"this_property": ["r²SCAN single point with electric field gradients, 2 runs (18 atoms, spin-polarised): 57 s (400 k-points) and 68 s (240 k-points) on 16 vCPUs (AMD EPYC).", "r²SCAN single point (18 atoms, 240 k-points, spin-polarised): 82 s on 16 vCPUs (AMD EPYC).", "Together these used 55 vCPU-minutes."]}}